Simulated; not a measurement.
{"formula": "Ba2CrWO6", "space_group": "I4/mmm", "property": "band gap", "method": {"name": "HSE06, without phonons or spin–orbit coupling, but for the values that name the coupling", "program": "dft", "known_error": "In our tests on 44 magnetic insulators of 3d metals, HSE06 missed the measured gap, mostly an edge of absorption, by 0.7 eV on average, and was usually too wide."}, "notes": ["Whether the gap is direct is judged in the zone of the magnetic cell, which is twice as large as the crystal's primitive cell and folds its bands.", "That is with the moments along c, and is only an estimate, since a magnet's band edges may be other states in the two methods.", "The remaining notes are on the crystal's structure and ground state.", "r²SCAN+U can choose the wrong magnetic order, or give one to a crystal that really has none."], "caution": "The crystal's structure or ground state is in some doubt; see the notes after the results.", "values": {"band_gap_eV": 1.71, "gap_type": "indirect", "least_direct_gap_eV": 2.23, "band_gap_with_spin_orbit_eV": 1.69, "sizes_of_the_largest_moments_within_atomic_spheres_μB": {"Cr": 3.07}}, "structure": {"cell": {"a": 5.611, "c": 8.773}, "sites": [["Ba", "4d", 0, 0.5, 0.25], ["Cr", "2a", 0, 0, 0], ["W", "2b", 0, 0, 0.5], ["O", "4e", 0, 0, 0.2809], ["O", "8h", 0.2566, 0.2566, 0]], "relaxed_in": "r²SCAN+U (U = 1 eV on Cr and 3 eV on W)", "starting_structure": "a calculated one from the Alexandria database"}, "ground_state": {"method": "r²SCAN+U", "program": "dft", "energy_above_hull_meV_per_atom": 55, "band_gap_eV": 0.76, "band_gap_with_spin_orbit_eV": 0.74, "magnetic_order": "antiferromagnetic"}, "notes_on_the_results": {"notes": ["The gap with spin–orbit coupling is HSE06's, less the 0.02 eV that the coupling takes from the gap in r²SCAN+U on this structure.", "The remaining notes are on the crystal's structure and ground state.", "The lowest calculated mixture of competing phases rests on the fitted energy of W, with which that metal's compounds are usually off by 0.1 eV for each of its atoms, and seldom by over 0.3. Alloys and other metal-rich compounds of W are left out in r²SCAN+U, and one of them might lower the mixture."]}, "run_times": {"this_property": ["HSE06 single point with band energies (20 atoms, 32 k-points, bands at 1 k-point, spin-polarised): 63 s on 16 vCPUs (AMD EPYC)."]}}